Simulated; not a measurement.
{"formula": "K2Ca3Si3O10", "space_group": "C2/c", "property": "elastic stiffness", "method": {"name": "r²SCAN, from the stresses under strains of about 1% with the atoms relaxed, at 0 K", "program": "dft", "known_error": "In our tests of r²SCAN on semiconductors and insulators without moments, the bulk modulus was typically 6% from the measured one (167 crystals), and the shear modulus 4%, mostly too high (57)."}, "notes": ["The constants are the independent ones, in Voigt's notation, with x along a and y in the plane of a and b.", "The first three moduli are a polycrystal's, as Hill's means of Reuss's and Voigt's bounds, and they give the sound speeds and the Debye temperature. The hydrostatic bulk modulus is a single crystal's, in the limit of zero pressure. The minimum conductivity is Cahill's estimate of what vibrations alone would carry in the same solid fully disordered, at high temperature, and isn't the crystal's.", "An elastically stable crystal can still have unstable vibrations.", "The remaining notes are on the crystal's structure and ground state.", "The gap in r²SCAN is typically 20 to 30% too narrow, by our tests."], "values": {"bulk_modulus_GPa": 82.6, "shear_modulus_GPa": 50.8, "young_modulus_GPa": 126, "poisson_ratio": 0.24, "elastically_stable": true, "elastic_constants_GPa": {"C11": 194, "C12": 58.7, "C13": 49.0, "C22": 130, "C23": 40.1, "C33": 154, "C44": 44.5, "C55": 49.6, "C66": 58.0, "C15": -6.4, "C25": -18.7, "C35": -11.0, "C46": -12.2}, "density_g_per_cm3": 3.1, "hydrostatic_bulk_modulus_GPa": 79.3, "bulk_modulus_bounds_GPa": [79.3, 86.0], "shear_modulus_bounds_GPa": [49.1, 52.4], "universal_anisotropy_index": 0.42, "bulk_over_shear_modulus": 1.63, "young_moduli_along_x_y_z_GPa": [160, 103, 135], "linear_compressibilities_along_x_y_z_per_TPa": [2.41, 5.7, 4.49], "longitudinal_sound_speed_km_per_s": 6.96, "transverse_sound_speed_km_per_s": 4.05, "mean_sound_speed_km_per_s": 4.49, "debye_temperature_K": 566, "minimum_lattice_thermal_conductivity_W_per_m_K": 1.5}, "structure": {"cell": {"a": 10.35, "b": 10.584, "c": 9.818, "beta": 118.19}, "sites": [["K", "8f", 0.1462, 0.124, 0.0111], ["Ca", "4e", 0, 0.1309, 0.25], ["Ca", "8f", 0.1077, 0.3812, 0.4842], ["Si", "4e", 0, 0.6596, 0.25], ["Si", "8f", 0.2168, 0.1366, 0.7094], ["O", "8f", 0.0586, 0.4157, 0.9088], ["O", "8f", 0.1169, 0.3141, 0.2237], ["O", "8f", 0.1312, 0.2461, 0.7601], ["O", "8f", 0.1431, 0.1437, 0.52], ["O", "8f", 0.1893, 0.0022, 0.7697]], "relaxed_in": "r²SCAN", "starting_structure": "a calculated one from the Materials Project"}, "ground_state": {"method": "r²SCAN", "program": "dft", "energy_above_hull_meV_per_atom": 0, "magnetic_order": "none"}, "run_times": {"this_property": ["r²SCAN relaxation in a fixed cell for the elastic constants, 9 runs (36 atoms, 45 k-points): from 12 s (2 steps) to 63 s (5 steps) on 16 vCPUs, summing to 5.8 min."]}}